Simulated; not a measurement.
{"formula": "Gd3Ga5O12", "space_group": "Ia-3d", "property": "relaxed structure and ground state", "method": {"name": "PBEsol", "program": "dft", "in_general": "The crystal is relaxed with density functional theory in a plane-wave PAW code, using PBEsol, a GGA functional, with spin. DFT starts from a learned potential's guess (PET-MAD or PET-OMat) where that lies near the starting structure, and from the starting structure too where the guess goes far. A few collinear magnetic orders are tried wherever a moment survives, and the relaxation keeps the starting symmetry unless such an order lowers it. All this is at 0 K, for perfectly ordered crystals, without zero-point energy, spin–orbit coupling, a Hubbard U or long-range dispersion forces."}, "values": {"volume_Å3_per_atom": 11.77, "density_g_per_cm3": 7.14, "formation_energy_eV_per_atom": -2.594, "band_gap_eV": 3.28, "least_direct_gap_eV": 3.28, "magnetic_order": "antiferromagnetic", "net_spin_moment_μB_per_formula_unit": 0.0, "largest_atomic_spin_moment_μB": 6.82}, "structure": {"cell": {"a": 12.349}, "sites": [["Gd", "24c", 0.125, 0, 0.25], ["Ga", "16a", 0, 0, 0], ["Ga", "24d", 0.375, 0, 0.25], ["O", "96h", 0.028, 0.055, 0.6495]], "relaxed_in": "PBEsol", "starting_structure": "a measured one from the Crystallography Open Database", "before_relaxation": {"space_group": "Ia-3d", "cell": {"a": 12.383}, "sites": [["Gd", "24c", 0.125, 0, 0.25], ["Ga", "16a", 0, 0, 0], ["Ga", "24d", 0.375, 0, 0.25], ["O", "96h", 0.0289, 0.0542, 0.6494]]}}, "measured": ["Measured at an unlisted temperature: a = 12.383 Å (Sawada, Journal of Solid State Chemistry, 1997; COD 9013458). The relaxed volume is 0.8% smaller. In the measured cell, the relaxed fractional coordinates put every atom within 0.02 Å of its measured place."], "notes_on_the_results": {"notes": ["Relaxed Gd₃Ga₅O₁₂: space group Ia-3d, 80 atoms in the primitive cell, 11.77 Å³ per atom, 7.14 g/cm³", "Neighbours: Gd has 8 O (4 at 2.36 and 4 at 2.45 Å). Ga1 has 6 O at 2.00 Å [GaO₆ octahedron, angles 85 to 95°]. Ga2 has 4 O at 1.85 Å [GaO₄ tetrahedron, angles 99 to 115°]. O has 2 Ga at 1.85 and 2.00 Å (127° apart) and 2 Gd at 2.36 and 2.45 Å. The shortest Gd–Ga distance is 3.09 Å, Ga–Ga 3.45 Å and Gd–Gd 3.78 Å.", "Formation energy: −2.594 eV per atom, from hcp Gd (space group P6_3/mmc, antiferromagnetic in PBEsol, unlike the real metal), α-Ga (space group Cmce) and O₂ molecules.", "Magnetism: undecided, since the lowest states are too close to rank with confidence. One has a net moment of 7.0 μB per formula unit, and the results here are for another, which is antiferromagnetic, with no net moment. Spins are opposed in 2/3 of the Gd–Gd pairs at 3.78 Å. The moments within atomic spheres, whose radii are about 0.4 of each atom's shortest bond and so grow with it, are Gd ±6.82 μB.", "This is the lowest state found from 23 collinear starts. On the structure relaxed from parallel spins, rougher runs with fewer k-points give the states these energies in meV per Gd, by the share of Gd–Gd pairs that are opposed: this order (2/3 at 3.78 Å, 1/3 at 5.78 Å and 2/3 at 6.17 Å), −1.1; 2/3 at 3.78 Å, 1/3 at 5.78 Å and all at 6.17 Å, −1.1; 2/3 at 3.78 Å, 5/12 at 5.78 Å and 2/3 at 6.17 Å, −1.1; 2/3 at 3.78 Å, 2/3 at 5.78 Å and none at 6.17 Å, −1.1; parallel, 0. With the full k-points, and relaxed only where that promised a gain, this state lies 1.1 meV per Gd below parallel spins. Relaxing this order promised next to no gain, so its structure is the one to which the parallel start relaxed. The gap depends on the order: in PBEsol and on the same k-points, the other state, with a net moment of 7.0 μB per formula unit, has a gap that is 0.08 eV narrower. The list leaves out further states, from −1.1 up.", "Band gap (PBEsol): 3.28 eV, direct, at Γ. The valence bands are as high at P, to within 0.01 eV."]}, "run_times": {"this_calculation": ["The learned potential PET-OMat, first guess at the structure, which DFT may not use (80 atoms): 6 s on 4 vCPUs (AMD EPYC).", "PBEsol single point, 21 runs (spin-polarised): from 25 s (80 atoms, 2×2×2 k-mesh, light settings) to 7.3 min (80 atoms, 4×4×4 k-mesh) on 16 vCPUs, summing to 37 min.", "PBEsol single point, 8 runs (80 atoms, 2×2×2 k-mesh, spin-polarised, light settings): 2.0 to 3.4 min each on 4 vCPUs, summing to 24 min.", "PBEsol relaxation (80 atoms, 3×3×3 k-mesh, spin-polarised, 5 steps): 4.3 min on 16 vCPUs (Intel Xeon).", "PBEsol single point with band energies, 2 runs (80 atoms, 4×4×4 k-mesh, spin-polarised): 6.6 min (bands at 14 k-points) and 13 min (bands at 23 k-points) on 16 vCPUs.", "Together these used 18 vCPU-hours."]}}